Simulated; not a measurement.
{"title": "Ge dissolved in ZrC", "series": ["Ge in conducting carbides, between the sites", "Ge in conducting carbides, on a metal's site", "Ge in conducting carbides, on a non-metal's site", "Guests in ZrC, between the sites", "Guests in ZrC, on the C site", "Guests in ZrC, on the Zr site"], "method": "Plane-wave PAW DFT in our DFT code, in a neutral periodic cell of the ideal crystal, of fixed size, at 0 K, with no zero-point energy or spin–orbit coupling. The learned potentials PET-MAD-S 1.6 and PET-OMat-S 1.0 proposed starting structures, and give none of the values. r²SCAN relaxed them with quicker settings: a 2×2×2 k-mesh, a smearing of 0.2 eV, coarser grids, larger cores for a host's late metals, and plane waves that fade out around 390 eV. r²SCAN's energies are single points at those structures, on a 5×5×5 mesh (interpolated from a coarser one) with that cutoff at 390 eV and a search for lower electronic and magnetic states, and are extrapolated from a smearing of 0.1 eV to none. PBEsol, RPBE and optB86b-vdW gave single points on the coarse mesh, with spin only where r²SCAN has moments and with those structures stretched to each one's own lattice, and take r²SCAN's correction for the mesh.", "definitions": "A solution energy is that of putting one guest atom in the crystal, and is positive where that costs energy. The guest comes from diamond-cubic Ge. A removed host atom goes to a reservoir at either of two limits. Each is where the host meets that pure element (hexagonal close-packed Zr; diamond) or, if that comes first, where the other element's vacancies cost nothing. Each method has its own limits, which are named as in r²SCAN. These are outer bounds, which ignore antisites, the host's other compounds and any that the guest would form. A relaxation volume is by how much the defect would swell a free crystal, from the cell's pressure. The strain energy is roughly what that swelling would take off the solution energy, and hasn't been taken off. A route's highest saddle includes the making of any vacancy, and so is its activation energy in equilibrium, along its easiest direction. Routes and sites that aren't listed aren't compared, and may be lower.", "known_errors": "These solution energies haven't been checked against measurements. Interstitials' barriers in compounds haven't been checked against measurements. In compounds, activation energies were on average 51% off the measured ones, and 9 of 10 were too high. That misses our mark for the values. In tests, a final mesh 1.6 times as dense moved 9 solution energies by 0.03 eV on average (0.9% of their size, and 0.06 eV at most). Cells of twice the size moved 15 solution energies by 0.05 eV on average (1.4% of their size, and 0.19 eV at most). VASP in our DFT code's place moved 9 solution energies by 0.01 eV on average (0.3% of their size, and 0.03 eV at most).", "doubts": ["Some of these results are doubtful; see the notes after them."], "host": {"name": "ZrC", "structure": "rock salt", "space_group": "Fm-3m (225)", "r²SCAN lattice constants, Å": [4.712, 4.712, 4.712], "r²SCAN bulk modulus, GPa": 230, "supercell": "128 sites, at least 13.33 Å from their images", "formation energy, eV per atom": {"r²SCAN": -1.06, "PBEsol": -0.93, "RPBE": -0.92, "optB86b-vdW": -0.99}, "r²SCAN mean Bader charges, e": {"Zr": 2.0, "C": -2.0}, "r²SCAN chemical potentials, in eV from the pure elements'": {"Zr-rich (where C vacancies cost nothing)": {"Zr": -0.98, "C": -1.14}, "C-rich": {"Zr": -2.13, "C": 0.0}}}, "sites": {"on the Zr site": {"solution energy, eV": {"against pure Zr": {"r²SCAN": 6.86, "PBEsol": 6.5, "RPBE": 6.43, "optB86b-vdW": 6.58}, "Zr-rich (where C vacancies cost nothing)": {"r²SCAN": 5.87, "PBEsol": 5.6, "RPBE": 5.46, "optB86b-vdW": 5.79}, "C-rich": {"r²SCAN": 4.73, "PBEsol": 4.63, "RPBE": 4.58, "optB86b-vdW": 4.6}}, "agreement": "r²SCAN, PBEsol, RPBE and optB86b-vdW put its value against pure Zr from 6.43 to 6.86 eV, a spread of 6% of r²SCAN's value.", "in r²SCAN": {"guest's nearest atoms' distances, Å": {"C": [2.15, 2.16, 2.16, 2.54, 2.54, 2.55]}, "guest's Bader charge, e": 1.29, "guest's Bader volume, Å³": 11.6, "guest's moment, μB": 0.0, "relaxation volume, Å³": -2.8, "those distances in the perfect crystal, Å": {"C": [2.36, 2.36, 2.36, 2.36, 2.36, 2.36]}, "guest's distance from the site, Å": 0.27, "largest move of a host atom, Å": 0.06, "strain energy of the fixed cell, eV": 0.0, "atoms around the guest (x y z from it, Å)": "C 0.14 2.15 0.13; C -2.15 -0.15 0.14; C 0.14 -0.15 -2.16; C 0.14 -0.16 2.53; C 2.53 -0.16 0.14; C 0.15 -2.55 0.14; Zr -2.21 2.20 0.15; Zr 0.15 2.20 -2.22; Zr -2.21 -0.16 -2.22; Zr 0.15 2.17 2.51; Zr 2.51 2.17 0.15; Zr -2.18 -0.16 2.51; Zr 2.51 -0.16 -2.19; Zr -2.18 -2.52 0.15; Zr 0.15 -2.52 -2.18"}}, "on the C site": {"solution energy, eV": {"against pure C": {"r²SCAN": 2.81, "PBEsol": 2.5, "RPBE": 2.72, "optB86b-vdW": 2.66}, "Zr-rich (where C vacancies cost nothing)": {"r²SCAN": 1.66, "PBEsol": 1.53, "RPBE": 1.85, "optB86b-vdW": 1.48}, "C-rich": {"r²SCAN": 2.81, "PBEsol": 2.5, "RPBE": 2.72, "optB86b-vdW": 2.66}}, "agreement": "r²SCAN, PBEsol, RPBE and optB86b-vdW put its value against pure C from 2.50 to 2.81 eV, a spread of 11% of r²SCAN's value.", "in r²SCAN": {"guest's nearest atoms' distances, Å": {"Zr": [2.52, 2.52, 2.52, 2.52, 2.52, 2.52]}, "guest's Bader charge, e": -1.32, "guest's Bader volume, Å³": 19.6, "guest's moment, μB": 0.0, "relaxation volume, Å³": 13.2, "those distances in the perfect crystal, Å": {"Zr": [2.36, 2.36, 2.36, 2.36, 2.36, 2.36]}, "guest's distance from the site, Å": 0.0, "largest move of a host atom, Å": 0.16, "strain energy of the fixed cell, eV": 0.08, "atoms around the guest (x y z from it, Å)": "Zr 0.00 0.00 2.52; Zr -2.52 0.00 0.00; Zr 0.00 -2.52 0.00; Zr 0.00 0.00 -2.52; Zr 0.00 2.52 0.00; Zr 2.52 0.00 0.00; C 0.00 -2.37 -2.38; C 2.38 2.38 0.00; C -2.38 0.00 -2.38; C 0.00 2.38 2.38; C -2.38 -2.38 0.00; C 2.38 0.00 2.38; C 0.00 -2.38 2.38; C -2.38 0.00 2.38; C -2.38 2.38 0.00; C 2.38 -2.38 0.00; C 2.38 0.00 -2.38; C 0.00 2.38 -2.38"}}, "added, as an interstitial": {"solution energy, eV": {"r²SCAN": 5.71, "PBEsol": 5.25, "RPBE": 5.47, "optB86b-vdW": 5.56}, "agreement": "r²SCAN, PBEsol, RPBE and optB86b-vdW put it from 5.25 to 5.71 eV, a spread of 8% of r²SCAN's value.", "in r²SCAN": {"form": "The guest is on a site of C, 0.1 Å from its centre. An atom of C (2.1 Å from the guest) lies off the sites, 1.53 Å from an atom of C.", "guest's nearest atoms' distances, Å": {"C": [2.12], "Zr": [2.54, 2.54, 2.54, 2.54, 2.59, 2.6]}, "guest's Bader charge, e": -0.89, "guest's Bader volume, Å³": 17.9, "guest's moment, μB": 0.0, "relaxation volume, Å³": 20.0, "atoms around the guest (x y z from it, Å)": "C -1.53 -1.04 1.04; Zr 0.10 2.54 -0.01; Zr 0.10 0.01 -2.54; Zr 0.17 -0.03 2.54; Zr 0.17 -2.54 0.04; Zr 2.59 -0.01 0.01; Zr -2.57 0.26 -0.26; C -2.19 -0.18 2.12; C -2.19 -2.12 0.18; C 0.10 2.36 2.37; C 0.10 -2.37 -2.36; C -2.29 2.45 -0.03; C -2.29 0.03 -2.45; C 0.10 2.38 -2.38; C 2.46 2.37 0.00; C 2.46 0.00 -2.37; C 2.47 -2.38 0.00; C 2.47 0.00 2.37; C 0.18 -2.46 2.46", "strain energy of the fixed cell, eV": 0.17}}}, "compared": {"Zr-rich (where C vacancies cost nothing)": {"lowest of these sites": {"r²SCAN": "C site", "PBEsol": "C site", "RPBE": "C site", "optB86b-vdW": "C site"}, "each route's highest saddle over the guest on its lowest site, or in a pair with a vacancy where that lies lower, eV": {"as an interstitial": {"r²SCAN": 7.07, "PBEsol": 7.15, "RPBE": 6.77, "optB86b-vdW": 7.28}, "by Zr vacancies": {"r²SCAN": 13.33, "PBEsol": 12.92, "RPBE": 11.63, "optB86b-vdW": 13.75}, "by C vacancies": {"r²SCAN": 3.05, "PBEsol": 2.98, "RPBE": 2.75, "optB86b-vdW": 3.08}}, "such a pair's depth under the lowest site, with its vacancy paid for and with no clusters, eV": {"on C sites": {"r²SCAN": 0.13, "PBEsol": 0.13, "RPBE": 0.12, "optB86b-vdW": 0.13}}, "lowest of these routes": {"r²SCAN": "by C vacancies", "PBEsol": "by C vacancies", "RPBE": "by C vacancies", "optB86b-vdW": "by C vacancies"}}, "C-rich": {"lowest of these sites": {"r²SCAN": "C site", "PBEsol": "C site", "RPBE": "C site", "optB86b-vdW": "C site"}, "each route's highest saddle over the guest on its lowest site, eV": {"as an interstitial": {"r²SCAN": 5.79, "PBEsol": 6.05, "RPBE": 5.77, "optB86b-vdW": 5.97}, "by Zr vacancies": {"r²SCAN": 9.76, "PBEsol": 9.89, "RPBE": 8.88, "optB86b-vdW": 10.07}, "by C vacancies": {"r²SCAN": 4.07, "PBEsol": 3.82, "RPBE": 3.5, "optB86b-vdW": 4.14}}, "lowest of these routes": {"r²SCAN": "by C vacancies", "PBEsol": "by C vacancies", "RPBE": "by C vacancies", "optB86b-vdW": "by C vacancies"}}}, "notes_on_the_results": {"doubts": ["The route by Zr vacancies has doubts, which its own record lists."]}, "run_times": ["r²SCAN relaxation of the perfect supercell, in our DFT code (128 atoms): 56 s on 16 vCPUs (AMD EPYC).", "r²SCAN single points at the full cutoff, on the fine mesh with a search for lower electronic states, and on the coarse mesh, in our DFT code (128 atoms): 667 s on 16 vCPUs (AMD EPYC).", "single points in PBEsol, RPBE, optB86b-vdW, in our DFT code (128 atoms): 83 s on 8 vCPUs (AMD EPYC).", "relaxations of a reference crystal or molecule in each functional, in our DFT code, 8 runs (2 to 8 atoms): 4 to 17 s each on 8 vCPUs (AMD EPYC).", "a search for single sites' forms with the learned potential PET-OMat-S 1.0, which only proposes structures, 2 runs (128 atoms): 59 to 113 s each on 4 vCPUs (AMD EPYC).", "r²SCAN relaxations of one site, in our DFT code, 2 runs (128 atoms): 75 to 144 s each on 8 vCPUs (AMD EPYC 9755, Intel Xeon 6975P-C).", "r²SCAN single points at the full cutoff, on the fine mesh with a search for lower electronic states, and on the coarse mesh, in our DFT code, 5 runs (128 to 129 atoms): 26 to 39 s each on one H100.", "single points in PBEsol, RPBE, optB86b-vdW, in our DFT code, 3 runs (128 to 129 atoms): 9 to 19 s each on one H100.", "a search for forms and paths with the learned potential PET-OMat-S 1.0, which only proposes structures (129 atoms): 541 s on 8 vCPUs (Intel Xeon).", "a stretch of the search for the lowest path, which is many r²SCAN relaxations and elastic bands, in our DFT code (129 atoms): 54 s on one H100."]}